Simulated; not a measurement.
{"formula": "ZnS", "space_group": "P3m1", "property": "orbital make-up of the electronic states", "method": {"name": "r²SCAN, with Löwdin's projections of the states", "program": "our DFT code", "known_error": "In our tests on 61 crystals, our DFT code and VASP agreed within 0.05 eV on a centre and 1 point on a share nine times in ten, but another choice of orbitals often changes a share by 10 to 60% of itself, and typically moves a centre by 0.1 eV, or by 0.3 for an early metal's d and 0.7 for a metal's p."}, "notes": ["Our DFT code projects the states on free atoms' orbitals, made orthogonal by Löwdin's method, and our own script averages over energy, so counts and shares are approximate.", "A shell's centre is the mean energy of the middle 80% of its filled states, over all its element's atoms, and its marks are the means around their 10% and 90% points. Its count includes its share of the bonds, so a formally empty shell has one too.", "In our tests against measurement (in arXiv:1505.05245 and arXiv:2007.11150), r²SCAN put the d states of Zn and Cd 1.6 to 3.2 eV too high.", "Energies are from the valence-band top, and states are counted down to −17 eV. A shell may have gaps between its marks, so its centre is a mean and needn't be a level. Weight in a distant band can pull a mark far out, and the centre too.", "The shares of the highest filled and the lowest empty state are means over any states that are degenerate with them. Those within 0.3 eV can differ, since a flatter band nearby can outweigh that state.", "The remaining notes are on the crystal's structure and ground state.", "The gap in r²SCAN is typically 20 to 30% too narrow, by our tests."], "caution": "Some of these results are doubtful; see the notes after them.", "structure": {"cell": {"a": 3.81, "c": 43.598}, "sites": [["Zn", "1a", 0, 0, 0], ["Zn", "1a", 0, 0, 0.143], ["Zn", "1a", 0, 0, 0.3572], ["Zn", "1a", 0, 0, 0.5714], ["Zn", "1a", 0, 0, 0.7143], ["Zn", "1b", "1/3", "2/3", 0.0715], ["Zn", "1b", "1/3", "2/3", 0.2857], ["Zn", "1b", "1/3", "2/3", 0.4287], ["Zn", "1b", "1/3", "2/3", 0.6428], ["Zn", "1b", "1/3", "2/3", 0.8572], ["Zn", "1c", "2/3", "1/3", 0.2143], ["Zn", "1c", "2/3", "1/3", 0.5], ["Zn", "1c", "2/3", "1/3", 0.7857], ["Zn", "1c", "2/3", "1/3", 0.9286], ["S", "1a", 0, 0, 0.0535], ["S", "1a", 0, 0, 0.1965], ["S", "1a", 0, 0, 0.4108], ["S", "1a", 0, 0, 0.6249], ["S", "1a", 0, 0, 0.7678], ["S", "1b", "1/3", "2/3", 0.1251], ["S", "1b", "1/3", "2/3", 0.3392], ["S", "1b", "1/3", "2/3", 0.4822], ["S", "1b", "1/3", "2/3", 0.6965], ["S", "1b", "1/3", "2/3", 0.9108], ["S", "1c", "2/3", "1/3", 0.2679], ["S", "1c", "2/3", "1/3", 0.5535], ["S", "1c", "2/3", "1/3", 0.8392], ["S", "1c", "2/3", "1/3", 0.9822]], "relaxed_in": "r²SCAN", "starting_structure": "a calculated one from the Materials Project"}, "values": {"filled_shells": {"Zn 3d": {"electrons_per_atom": 10.0, "centre_eV": -6.13, "lower_mark_eV": -6.5, "upper_mark_eV": -5.2}, "S 3p": {"electrons_per_atom": 5.2, "centre_eV": -2.63, "lower_mark_eV": -5.8, "upper_mark_eV": -0.8}}, "shares_within_0.3_eV_of_the_valence_band_top_percent": {"S 3p": 88, "Zn 3d": 10, "the rest": 2}, "shares_within_0.3_eV_of_the_conduction_band_bottom_percent": {"S 3p": 5, "the rest": 95}, "shares_of_the_highest_filled_state_percent": {"S 3p": 89, "Zn 3d": 10, "the rest": 1}, "shares_of_the_lowest_empty_state_percent": {"the rest": 100}}, "ground_state": {"method": "r²SCAN", "program": "our DFT code", "energy_above_hull_meV_per_atom": 0, "magnetic_order": "none"}, "notes_on_the_results": {"notes": ["The rest of the states lies in shells that aren't named, such as most elements' outer s, or in no orbital, as between the atoms. At the conduction-band bottom it is so large that the named shells are a poor description. Most metals' empty p shells aren't projected on, so their neighbours' counts and shares take in part of that weight."]}, "run_times": {"this_property": ["Our DFT code, r²SCAN single point with density of states (28 atoms, 192 k-points, 867-point k-mesh for the density of states): 1.9 min on 16 vCPUs (AMD EPYC)."]}}